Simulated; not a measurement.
{"formula": "CsZnPS4", "space_group": "P2_1/m", "property": "relaxed structure and formation energy", "method": {"name": "r²SCAN+rVV10", "program": "dft"}, "notes": ["A learned potential took the relaxation's first steps, and DFT finished it. No distortion of lower symmetry was looked for, except any that an order of spins or orbitals brings, so the crystal may be unstable against one.", "The hull is built from a list of measured and predicted phases of these elements, in the same method. Most of those were relaxed by a learned potential and then loosely by DFT, which in a few left the potential's cell as it was.", "A label such as S1 counts that element's sites, in the structure's order.", "The formation energy is relative to bcc Cs, hcp Zn, black P (measured enthalpies usually start from red P or else from white P, which lies higher) and orthorhombic S₈.", "Our list of phases has no other structure of this formula, so none was compared.", "The gap in r²SCAN+rVV10 is typically 20 to 30% too narrow, by our tests."], "values": {"formation_energy_eV_per_atom": -0.834, "energy_above_hull_meV_per_atom": 52, "cohesive_energy_eV_per_atom": 3.45, "band_gap_eV": 2.63, "gap_is_direct": false, "least_direct_gap_eV": 2.73, "density_g_per_cm3": 3.18, "volume_Å3_per_atom": 26.69, "magnetic_order": "none", "dimensions_of_bonding": 3, "is_polar": false, "nearest_neighbours_Å": {"P–S": 2.04, "Zn–S": 2.28, "Cs–S": 3.5}, "neighbours": {"Cs": "11 S at 3.50 to 3.95 Å", "Zn": "4 S (1 at 2.28, 2 at 2.34 and 1 at 2.41 Å) [ZnS₄, with angles of 88, 89, 112 and 129°]", "P": "4 S (1 at 2.04, 2 at 2.05 and 1 at 2.06 Å)", "S1": "1 P at 2.06 Å, 1 Zn at 2.41 Å (P–S–Zn 82°) and 4 Cs (1 at 3.56, 1 at 3.59 and 2 at 3.64 Å)", "S2": "1 P at 2.04 Å, 1 Zn at 2.28 Å (P–S–Zn 86°) and 1 Cs at 3.50 Å", "S3": "1 P at 2.05 Å, 1 Zn at 2.34 Å (P–S–Zn 82°) and 3 Cs (1 at 3.72, 1 at 3.93 and 1 at 3.95 Å)"}, "shortest_distances_of_other_pairs_Å": {"Cs–P": 3.96}, "lowest_mixture_of_other_formulas": [{"formula": "Cs2P2S6", "space_group": "Immm", "share_of_atoms": 0.714, "formation_energy_eV_per_atom": -0.851, "structure_is_from": "the Materials Project"}, {"formula": "ZnS", "space_group": "F-43m", "share_of_atoms": 0.286, "formation_energy_eV_per_atom": -0.973, "structure_is_from": "the Materials Project"}], "energy_above_that_mixture_meV_per_atom": 52}, "structure": {"cell": {"a": 5.825, "b": 7.275, "c": 9.285, "beta": 108.27}, "sites": [["Cs", "2e", 0.2058, 0.25, 0.3829], ["Zn", "2e", 0.6537, 0.25, 0.822], ["P", "2e", 0.1458, 0.25, 0.7963], ["S", "2e", 0.8272, 0.25, 0.6179], ["S", "2e", 1.0389, 0.25, 0.986], ["S", "4f", 0.3528, 0.0252, 0.786]], "relaxed_in": "r²SCAN+rVV10", "before_relaxation": {"source": "a calculated one from the Alexandria database", "space_group": "P2_1/m", "cell": {"a": 5.943, "b": 7.801, "c": 9.67, "beta": 105.53}, "sites": [["Cs", "2e", 0.1832, 0.25, 0.3612], ["Zn", "2e", 0.6168, 0.25, 0.7968], ["P", "2e", 0.1133, 0.25, 0.7829], ["S", "2e", 0.8171, 0.25, 0.6098], ["S", "2e", 0.9828, 0.25, 0.9593], ["S", "4f", 0.3223, 0.0405, 0.7764]]}}, "notes_on_the_results": {"notes": ["Through its 4 S, Zn shares edges with 2 P. Through its 4 S, P shares edges with 2 Zn. That count leaves out Cs.", "No moments survive from a start with parallel spins.", "The band gap is indirect, from the zone-boundary point k = (0, 0, 0.5) to a point near k = (0.33, 0, −0.58). The least direct gap lies at a point near k = (0.17, 0, −0.5). Here k is in the reciprocal axes of the conventional cell."], "on_the_method": {"known_error": "On compounds with a large volume per atom in our tests, it missed measured formation enthalpies by 0.06 eV per atom and volumes by 1.7% on average. Its competing phases and elements may have used any of our builds. Put on one zero, their energies agreed within 0.13 meV per atom in nine of ten, but about one magnetic run in fifty ended in another state."}}, "run_times": {"relaxation_and_ground_state": ["The learned potential PET-MAD, first guess at the structure, which DFT may not use (14 atoms): 10 s on 4 vCPUs (AMD EPYC).", "r²SCAN+rVV10 single point (14 atoms, 24 k-points, spin-polarised): 21 s on 4 vCPUs (Intel Xeon).", "r²SCAN+rVV10 single point (14 atoms, 120 k-points): 17 s on 16 vCPUs (Intel Xeon).", "r²SCAN+rVV10 relaxation (14 atoms, 24 k-points, 8 steps): 16 s on 16 vCPUs (Intel Xeon).", "r²SCAN+rVV10 single point with band energies, 2 runs (14 atoms, 24 k-points): 4 s (bands at 27 k-points) and 11 s (bands at 76 k-points) on 16 vCPUs.", "Together these used 15 vCPU-minutes."]}}